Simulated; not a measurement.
{"formula": "ScV0.25P0.75O4", "space_group": "I4_1/amd", "property": "random alloy", "of": {"alloy": "ScV1-xPxO4", "x": 0.75}, "method": {"name": "r²SCAN on a special quasirandom cell of 96 atoms, at 0 K and without the entropy of mixing; the gap is HSE06's without spin–orbit coupling, self-consistent on one k-point, plus what a dense mesh adds in the end members, and with degenerate band edges averaged", "program": "The DFT code, and icet 4.0 for the arrangement", "known_error": "In our tests on 35 oxides of early transition metals to which it gave over 4 eV, HSE06's gap was always wider than the measured one, mostly an edge of absorption, by 1.0 eV on average."}, "notes": ["In our tests two codes' mixing energies differed by up to 1.3 meV per atom, which here would be 0.04 eV in the interaction parameter.", "The cell holds only 4 V atoms, so it is a rough stand-in for a random alloy.", "The distances are means over each shared site's 4 nearest atoms.", "Our list of phases has no other structure of this formula, so none was compared."], "caution": "Some of these results are doubtful; see the notes after them.", "structure": {"origin_choice": 2, "cell": {"a": 6.638, "c": 5.876}, "sites": [["Sc", "4a", 0, 0.75, 0.125], [{"V": 0.25, "P": 0.75}, "4b", 0, 0.25, 0.375], ["O", "16h", 0, 0.0667, 0.204]], "relaxed_in": "r²SCAN", "starting_structure": "one between the relaxed ScVO4 and ScPO4, both begun in the structure of ScVO4, which is a measured one from the Crystallography Open Database"}, "values": {"band_gap_eV": 4.83, "band_gap_with_spin_orbit_eV": 4.83, "gap_type": null, "bowing_at_this_x_eV": null, "end_members_gaps_in_this_structure_eV": {"ScVO4": 4.16, "ScPO4": 6.7}, "mixing_energy_meV_per_atom": 4.1, "interaction_parameter_eV_per_shared_site": 0.132, "formation_energy_eV_per_atom": -3.153, "density_g_per_cm3": 3.72, "volume_Å3_per_atom": 10.79, "volume_above_vegards_law_percent": 0.0, "mean_nearest_neighbour_distances_Å": {"V–O": 1.69, "P–O": 1.54}}, "ground_state": {"method": "r²SCAN", "program": "dft", "energy_above_hull_meV_per_atom": 4}, "notes_on_the_results": {"notes": ["The conduction bottom has only 35% of its weight at Γ, unlike an end member's, so the gap counts as neither direct nor indirect. It may be narrower in a larger cell.", "The bowing has no value, since a band edge is unlike the end members'. Taken as they stand, the gaps would give 7.75 eV.", "That figure is of the gap at Γ, which is 4.16 eV in ScVO4 and 6.99 in ScPO4.", "The structure is the supercell's average, in ScVO4's symmetry, and the atoms lie up to 0.14 Å from its sites. A learned potential took the relaxation's first steps, and DFT finished it.", "The formation energy is relative to hcp Sc (ferromagnetic in r²SCAN, unlike the real metal; the moments lower it by about 40 meV per atom), black P (measured enthalpies start from red P or else from white P, which lies higher), bcc V and O₂ molecules."]}, "run_times": {"this_property": ["r²SCAN single point, 6 runs (12 atoms): from 3 s (4×4×4 k-mesh) to 18 s (4×4×4 k-mesh, spin-polarised) on 4 vCPUs (AMD EPYC), summing to 40 s.", "r²SCAN relaxation, 2 runs (12 atoms): 12 s (72 k-points, 7 steps) and 29 s (4×4×4 k-mesh, 5 steps) on 4 vCPUs.", "r²SCAN relaxation (96 atoms, 2×2×2 k-mesh, 5 steps): 2.9 min on 16 vCPUs (AMD EPYC).", "r²SCAN single point with band energies, 7 runs (12 atoms): from 2 s (2×2×2 k-mesh, bands at 4 k-points) to 7 s (4×4×4 k-mesh, bands at 50 k-points) on 4 vCPUs, summing to 32 s.", "r²SCAN single point with band energies (96 atoms, 1 k-point, bands at 14 k-points): 2.3 min on 16 vCPUs (Intel Xeon).", "The learned potential PET-MAD, first guess at the structure, which DFT may not use (12 atoms): 19 s on 4 vCPUs (Intel Xeon).", "The learned potential PET-MAD, relaxations of the shaken end members, with the choice of their supercell (96 atoms): 44 s on 4 vCPUs (Intel Xeon).", "HSE06 single point with band energies, 4 runs (12 atoms, bands at 4 k-points): from 11 s (2×2×2 k-mesh) to 20 s (45 k-points) on 16 vCPUs (AMD EPYC), summing to 67 s.", "icet and the learned potential PET-MAD, search for a special quasirandom structure, and its relaxation to start DFT from (96 atoms): 46 s on 4 vCPUs (Intel Xeon).", "r²SCAN+SOC single point with band energies, 2 runs (12 atoms, 2×2×2 k-mesh, bands at 4 k-points): 10 to 11 s each on 4 vCPUs (AMD EPYC).", "HSE06 single point with unfolded bands (96 atoms, 1 k-point, bands at 4 k-points): 5.6 min on 16 vCPUs (AMD EPYC).", "Together these used 3.4 vCPU-hours.", "Its runs, timed or not, include those on its pure end members."]}}